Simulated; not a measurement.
{"formula": "Eu2RhPdGa4", "space_group": "Amm2", "property": "Mössbauer parameters", "of": {"nucleus": "151Eu"}, "method": {"name": "r²SCAN", "program": "dft", "known_error": "In our tests its isomer shifts missed 26 measured ones by 1.3 mm/s on average, of a range of 14."}, "notes": ["The parameters are for atoms at rest. Velocities are for the γ ray of 21.54 keV. The coupling is eQVzz, for the ground level's tabulated quadrupole moment Q of +903 mb (Stone, IAEA, INDC(NDS)-0833, 2021). A site's number counts its element's sites in the structure's order.", "The isomer shift is against EuF₃, from the density at the nucleus by a straight line that is fitted to the measured shifts of 26 sites. It spreads the shifts of Eu(II) about half as widely again as they are measured. For Eu(III) it has held only in oxides and a fluoride. Beside Cl and Br, r²SCAN left that ion partly divalent, and its shift 4 mm/s too low. We haven't compared this nucleus's calculated couplings with measured ones.", "Spin–orbit coupling is left out, which can move the gradients at and beside Eu. In our tests it moved some heavy elements' by next to nothing, and Bi's in Bi₂Se₃ by over half.", "The gradients are those of the magnetic state, whose order, uneven filling of the orbitals or slight distortion can give a site a gradient or an asymmetry that the structure's symmetry forbids.", "In a metal, Eu that is really trivalent or of intermediate valence can come out too nearly divalent, with a shift that is several mm/s too low.", "Where the asymmetry is near 1, the signs and Vzz's axis say little.", "The remaining notes are on the crystal's structure and ground state.", "r²SCAN puts Eu's filled 4f levels too high, which narrows the gap of a compound of divalent Eu or closes it, and its volume can be 5% too small.", "r²SCAN can choose the wrong magnetic order in a metal."], "values": {"sites": {"Eu1": {"isomer_shift_mm_per_s": -7.2, "quadrupole_coupling_mm_per_s": 14.46, "Vzz_1e21_V_per_m2": 11.5, "asymmetry": 0.91, "Vzz_axis": "along a"}, "Eu2": {"isomer_shift_mm_per_s": -7.8, "quadrupole_coupling_mm_per_s": 12.33, "Vzz_1e21_V_per_m2": 9.81, "asymmetry": 0.76, "Vzz_axis": "along a"}}, "mean_isomer_shift_mm_per_s": -7.5}, "structure": {"cell": {"a": 7.179, "b": 4.209, "c": 10.641}, "sites": [["Eu", "2a", 0, 0, 0], ["Eu", "2b", 0.5, 0, 0.119], ["Rh", "2a", 0, 0, 0.2729], ["Pd", "2b", 0.5, 0, 0.8425], ["Ga", "4c", 0.1902, 0, 0.7188], ["Ga", "4c", 0.303, 0, 0.399]], "relaxed_in": "r²SCAN", "starting_structure": "a calculated one from the Open Quantum Materials Database"}, "ground_state": {"method": "r²SCAN", "program": "dft", "energy_above_hull_meV_per_atom": 36, "magnetic_order": "ferromagnetic"}, "notes_on_the_results": {"notes": ["No hyperfine field is given, since in our tests at Eu and Gd its contact part was 3 to 8 times the whole measured field."]}, "run_times": {"this_property": ["r²SCAN single point with electric field gradients, 2 runs (8 atoms, spin-polarised): 2.4 min (1,344 k-points) and 4.0 min (2,520 k-points) on 16 vCPUs (Intel Xeon)."]}}